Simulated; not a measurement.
{"formula": "Nb6CoGa2", "space_group": "P-62m", "property": "electric field gradients and quadrupole couplings", "method": {"name": "r²SCAN", "program": "dft", "known_error": "In our tests on 74 crystals, 83 quadrupole couplings of various elements lay typically 10% from the measured ones, and within 25% four times in five, though small ones can be far off."}, "notes": ["The gradients are for atoms at rest. Vzz is the tensor's principal value of largest size. A coupling is the size of eQVzz/h, for the isotope's tabulated quadrupole moment Q (Stone, IAEA, INDC(NDS)-0833, 2021). A site's number counts its element's sites in the structure's order.", "The remaining notes are on the crystal's structure and ground state.", "r²SCAN puts the magnetic metals Cr, Fe and Co too low in energy beside many of their compounds, so one that has been made can seem unstable, most of all where that element is among its competing phases."], "caution": "Some of these results are doubtful; see the notes after them.", "values": {"sites": {"Nb1": {"Vzz_1e21_V_per_m2": 6.75, "asymmetry": 0.54, "isotope": "93Nb", "quadrupole_coupling_size_MHz": 52.2, "highest_NQR_line_MHz": 8.49}, "Nb2": {"Vzz_1e21_V_per_m2": -2.67, "asymmetry": 0.44, "isotope": "93Nb", "quadrupole_coupling_size_MHz": 20.7, "highest_NQR_line_MHz": 3.39}, "Co": {"Vzz_1e21_V_per_m2": 5.16, "asymmetry": 0.0, "isotope": "59Co", "quadrupole_coupling_size_MHz": 52.5, "highest_NQR_line_MHz": 11.2}, "Ga": {"Vzz_1e21_V_per_m2": 5.46, "asymmetry": 0.0, "Vzz_axis": "along c", "isotope": "69Ga", "quadrupole_coupling_size_MHz": 22.6, "highest_NQR_line_MHz": 11.3}}}, "structure": {"cell": {"a": 7.153, "c": 3.382}, "sites": [["Nb", "3f", 0.4113, 0, 0], ["Nb", "3g", 0.7479, 0, 0.5], ["Co", "1a", 0, 0, 0], ["Ga", "2d", "1/3", "2/3", 0.5]], "relaxed_in": "r²SCAN", "starting_structure": "a calculated one from the Alexandria database"}, "ground_state": {"method": "r²SCAN", "program": "dft", "energy_above_hull_meV_per_atom": 30, "magnetic_order": "none"}, "notes_on_the_results": {"notes": ["By Löwdin's projections, Ga's p orbital along the axis of Vzz holds 0.78 electrons, and the two across it 0.89 each on average. These counts move charge from anions to cations, so they compare only between sites with like neighbours, and to about 0.03 electron. In our tests an imbalance of under 0.2 electron followed the gradient poorly.", "At Nb1, Nb2 and Co, a coarser mesh of k-points may change the gradient by up to a quarter, or by 0.04 × 10²¹ V/m² where it is small."]}, "run_times": {"this_property": ["r²SCAN single point with electric field gradients (9 atoms, 3,456 k-points): 27 s on 16 vCPUs (AMD EPYC).", "r²SCAN single point with electric field gradients (9 atoms, 1,539 k-points): 35 s on 4 vCPUs (AMD EPYC).", "r²SCAN single point (9 atoms, 735 k-points): 33 s on 4 vCPUs (AMD EPYC).", "Together these used 12 vCPU-minutes."]}}